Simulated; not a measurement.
{"material": "amorphous Al₇₅Ti₂₅ oxide", "nominal_atomic_percent": {"Al": 28.57, "O": 61.9, "Ti": 9.52}, "how_its_cells_were_made": "The learned potential PET-MAD-S 1.6 cooled 6 melts of about 98 atoms (starting temperature 3100 to 3800 K) at 69 to 84 K/ps, with its pressure corrected to DFT's, to 45% of their starting temperature, and then to 300 K in a few ps. VASP, in r²SCAN+rVV10 without spin, then relaxed each glass's atoms and volume at 0 K. Springs kept the hot anions from pairing. So fast a quench leaves more disorder than a real glass has, and the composition may really crystallise or unmix.", "cell": "Number 5 of 6. One cell's values scatter about the glass's.", "atoms_in_the_cell": {"Al": 28, "O": 62, "Ti": 10}, "structure": {"method": "A learned potential's quench, last relaxed in r²SCAN+rVV10 by our DFT code.", "cubic_cell_side_angstrom": 10.3, "positions_angstrom": {"Al": [[2.69, 4.5, 4.3], [4.73, 4.36, 1.74], [1.05, 1.17, 1.94], [0.89, 2.63, 9.49], [5.43, 1.26, 0.66], [7.12, 0.33, 8.75], [1.91, 7.93, 8.3], [1.66, 4.37, 1.29], [8.2, 9.97, 5.95], [8.18, 5.13, 7.36], [8.75, 5.54, 4.38], [9.16, 2.28, 7.47], [9.18, 7.63, 7.14], [6.22, 7.33, 6.22], [4.87, 4.69, 6.76], [2.69, 5.23, 9.17], [1.17, 6.7, 3.33], [7.16, 3.39, 5.16], [8.89, 8.03, 2.38], [0.95, 9.23, 5.35], [4.89, 1.62, 6.28], [6.13, 8.95, 3.39], [5.51, 5.9, 3.87], [9.95, 9.16, 10.15], [5.47, 1.64, 3.21], [4.76, 9.36, 8.0], [2.17, 3.03, 6.97], [2.73, 1.3, 4.68]], "O": [[3.18, 1.67, 6.56], [0.24, 8.42, 8.63], [4.31, 4.38, 3.55], [4.7, 8.01, 6.9], [8.79, 6.23, 5.98], [8.21, 3.51, 6.6], [1.96, 2.88, 4.42], [4.45, 4.96, 8.5], [9.59, 6.72, 3.35], [10.14, 1.73, 3.01], [8.24, 9.57, 9.86], [4.5, 1.21, 4.57], [1.47, 4.93, 2.89], [1.32, 2.64, 0.93], [2.04, 8.36, 6.44], [3.92, 1.19, 10.08], [4.93, 2.55, 1.82], [6.49, 5.8, 7.22], [1.24, 0.58, 5.18], [5.0, 6.23, 2.17], [2.36, 7.23, 2.13], [8.1, 2.11, 1.6], [7.5, 8.44, 6.97], [5.84, 9.49, 9.41], [7.05, 4.94, 4.25], [5.94, 0.25, 2.16], [8.96, 1.22, 5.11], [5.64, 0.44, 7.31], [0.91, 10.09, 0.78], [6.93, 2.22, 3.92], [0.43, 2.69, 6.71], [3.09, 9.28, 8.57], [7.21, 9.94, 4.43], [2.66, 7.01, 9.74], [2.19, 6.24, 7.63], [4.76, 6.02, 5.53], [8.87, 4.72, 0.89], [6.16, 4.39, 0.58], [6.68, 1.73, 9.77], [9.44, 2.66, 9.21], [7.64, 6.76, 9.79], [9.52, 3.96, 4.4], [1.26, 8.5, 3.78], [9.67, 8.9, 5.98], [2.13, 6.2, 4.76], [7.55, 4.36, 8.89], [6.39, 7.45, 4.41], [2.08, 3.61, 8.63], [1.37, 1.06, 8.91], [3.31, 4.79, 0.69], [5.31, 7.11, 10.03], [4.3, 8.84, 3.62], [9.43, 6.12, 8.24], [9.73, 7.65, 0.84], [9.1, 9.73, 2.59], [7.12, 8.12, 1.99], [3.59, 9.02, 0.98], [3.14, 4.32, 6.17], [2.49, 0.66, 2.86], [8.29, 0.74, 7.47], [0.92, 5.18, 10.2], [5.67, 3.2, 6.19]], "Ti": [[7.88, 3.21, 0.23], [2.82, 9.07, 2.72], [3.09, 6.83, 6.18], [2.56, 0.14, 9.87], [0.08, 2.42, 4.76], [6.11, 5.46, 9.37], [9.52, 5.99, 10.14], [6.85, 8.21, 0.13], [3.75, 7.15, 0.91], [8.36, 0.97, 3.18]]}}, "density": {"method": "The volume that VASP's r²SCAN+rVV10 gave after the learned potential's quench.", "known_error": "It was 4% from the measured density (root mean square) in 45 oxide glasses and dense films.", "g_per_cm3": 3.38}, "thermal_conductivity": {"method": "Calculated by the harmonic theory of Allen and Feldman, in r²SCAN+rVV10 without spin, by our plane-wave PAW DFT code. That relaxed the cell's atoms again at its volume, to 0.003 eV/Å, and found its force constants by perturbation theory, at 500 eV and Γ. They were interpolated to 4×4×4 wavevectors, with the long-ranged forces of the Born charges. A mode's diffusivity sums its couplings to the others by the heat flux, and we gave that sum's delta function a Gaussian's standard deviation of 1.5 meV, which is four spacings of the lower half of the modes. The modes have Bose–Einstein statistics, and the structure is frozen at every temperature. Anharmonicity, the long free paths of sound waves, any electrons' heat and a film's interfaces are left out.", "known_error": "It usually reads low, and it failed its check on films. For about 55 bulk oxide glasses at room temperature, it gave a median 0.8 of the measured value, and 0.65 to 1.1 for eight in ten. About a quarter of those were measured as diffusivities, which we multiplied by our own heat capacities. For 19 oxide and nitride films the median was 0.8 too, but that range was 0.5 to 1.6, and it predicted the changes between one laboratory's films no better than assuming none. In–Zn and In–Ga–Zn oxides read 0.45 to 0.75, and no oxide of Hf or Zr could be checked. Other temperatures are nearly unchecked, and the cold values can be much lower still, as Si₃N₄'s was at 100 K.", "at_300_k_w_per_m_k": 1.41, "along_x_y_and_z_at_300_k_w_per_m_k": [1.35, 1.47, 1.39], "by_temperature_w_per_m_k": {"100 K": 0.541, "150 K": 0.855, "200 K": 1.1, "250 K": 1.27, "300 K": 1.41, "400 K": 1.57, "500 K": 1.67, "600 K": 1.73}}, "dielectric_response": {"method": "Perturbation theory in r²SCAN+rVV10 by our DFT code, on a shifted 2×2×2 mesh, with the ions' part from the harmonic modes at Γ. One soft mode can dominate that part in a cell.", "known_error": "These weren't themselves checked against measurements. In 356 oxide cells both constants were a median 2% above those of a method in VASP, whose static constant erred by about 25% against measured oxides. That one was 1.6 to 1.8 times too high for five of nine films with much La or Zr, and only 0.4 to 0.6 of the four highest measured constants, those of Nb₂O₅, SrTa₂O₆, LaLuO₃ and a bismuth borate.", "electronic_dielectric_constant": 3.5, "static_dielectric_constant": 11.5, "mean_born_charges_e": {"Al": 2.96, "O": -2.04, "Ti": 4.37}}, "run_times": ["r²SCAN+rVV10 relaxation, perturbation theory with a field and Allen–Feldman sums in our DFT code (100 atoms): 409 s on 16 vCPUs (AMD EPYC)."]}